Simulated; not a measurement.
{"formula": "EuGe", "space_group": "Cmcm", "property": "optical response and colour of a metal", "method": {"name": "r²SCAN", "program": "dft", "known_error": "In our tests on 21 metals, its reflectance near 633 nm missed the measured one by 4 percentage points in the median, but by 19 to 28 in copper, TiN and AuAl₂, and in an earlier test by 38 in VN."}, "notes": ["The spectrum is that of independent particles, without local fields or spin–orbit coupling. The free electrons' damping isn't calculated, but taken as 0.1 eV. The transitions between bands are smeared by 0.1 eV, and their lifetimes, which would smooth peaks and dips, are left out.", "A reflectance is a flat surface's at normal incidence, and the colour is that of its mirror reflection in daylight. They and ε are means over polarisations. The film is free-standing and has that mean ε, and the sunlight is AM1.5G. The sphere is far smaller than the wavelength, and a value for a range is a mean over photon energy.", "These are the figures of the magnetic order that is given, and can change much with that order. The plasma energy and colour can be far off if the moments are false. r²SCAN misplaces the f levels of Eu, so the transitions from or to them are unreliable.", "The lowest plasmon is taken as the first energy at which ε₁ rises through zero with an ε₂ under 2, or under 5 if that zero is sharp. The strongest peak of energy loss can lie far higher. Over 8 eV ε₁ often grazes zero, so the plasmon can be many eV wide, and another zero could have counted. Its energy hasn't been tested against measurement.", "The remaining notes are on the crystal's structure and ground state.", "r²SCAN puts Eu's filled 4f levels too high, which narrows the gap of a compound of divalent Eu or closes it, and its volume can be 5% too small.", "r²SCAN can choose the wrong magnetic order in a metal."], "values": {"unscreened_plasma_energy_of_free_electrons_eV": 2.44, "least_unscreened_plasma_energy_over_polarisations_eV": 1.77, "polarisation_of_plasmon_and_onset": "along c", "lowest_plasmon_eV": 12.9, "interband_onset_eV": null, "reflectance_percent": {"450 nm": 41, "550 nm": 37, "633 nm": 35, "650 nm": 35}, "permittivity_at_633_nm": {"ε1": 8.8, "ε2": 9.5}, "interband_ε2": {"0.5 eV": 22, "0.75 eV": 16, "1 eV": 12, "1.25 eV": 9.1, "1.5 eV": 8.7, "2 eV": 9.5, "3 eV": 12, "5 eV": 7.9}, "colour_CIELAB": {"L*": 67, "a*": 0, "b*": -5, "C*": 5}, "sunlight_absorbed_by_an_opaque_piece_percent": 61, "daylight_through_a_10_nm_film_percent": 37, "width_of_hyperbolic_range_eV": 0.0, "absorption_of_a_small_sphere_in_water_um2_per_um3": {"400 to 700 nm": 11, "700 to 1350 nm": 7.1}, "mean_interband_ε2_from_800_to_2500_nm": 13}, "structure": {"cell": {"a": 4.619, "b": 11.157, "c": 4.059}, "sites": [["Eu", "4c", 0, 0.1396, 0.25], ["Ge", "4c", 0, 0.4275, 0.25]], "relaxed_in": "r²SCAN", "starting_structure": "a calculated one from the Materials Project"}, "ground_state": {"method": "r²SCAN", "program": "dft", "energy_above_hull_meV_per_atom": 0, "magnetic_order": "ferromagnetic"}, "notes_on_the_results": {"notes": ["The free electrons' plasma energy is 2.44 eV (2.4 along a, 1.8 along b and 3.0 along c). The plasmon is given for light polarised along c, where the crystal conducts best. That polarisation's ε₁ first rises through zero at 0.81 eV, but with an ε₂ of 20 that is too damped to count as a plasmon. The lowest zero that is sharp, or has little loss, is the plasmon at 12.90 eV.", "Up to 8 eV, the mean ε₂ of the transitions between bands has a local peak of 14 at 3.6 eV. For light polarised along c, the ε₂ of the transitions between bands is already over 1 at 0.3 eV, the lowest energy that is looked at, so no onset is given. A clear window, in which it stays under 1 just above the plasmon, is looked for only where the plasmon lies under 5 eV.", "At 633 nm, by axis, ε is 6.8 + 8.2i along a, 9.0 + 6.8i along b and 11 + 13i along c. Depending on the polarisation, it reflects 33% along a, 32% along b and 42% along c, a contrast of 10 points.", "The absorption of a small sphere of it in water has no strong, clear peak between 0.5 and 5 eV, but rises to 65 μm² per μm³ by 5 eV. The sphere's plasmon needs ε₁ near −3.5 and a small ε₂.", "From 3.25 eV to 4.73 eV, ε₁ is negative for one polarisation and positive for another, and that is the widest of several such stretches. But to count as hyperbolic it has to be larger in size than ε₂ in both, and no such range is 0.05 eV wide. Within that stretch it comes nearest at 3.86 eV, where ε is 3.7 + 12i along a, −2.0 + 14i along b and −3.4 + 11i along c."]}, "run_times": {"this_property": ["r²SCAN single point with independent-particle optics (4 atoms, 2,048 k-points, 54 empty bands, spin-polarised): 9.5 min on 16 vCPUs (AMD EPYC)."]}}